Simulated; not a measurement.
{"formula": "Sc6RhPd2", "space_group": "Immm", "property": "orbital make-up of the electronic states", "method": {"name": "r²SCAN, with Löwdin's projections of the states", "program": "our DFT code", "known_error": "In our tests on 61 crystals, our DFT code and VASP agreed within 0.05 eV on a centre and 1 point on a share nine times in ten, but another choice of orbitals often changes a share by 10 to 60% of itself, and typically moves a centre by 0.1 eV, or by 0.3 for an early metal's d and 0.7 for a metal's p."}, "notes": ["Our DFT code projects the states on free atoms' orbitals, made orthogonal by Löwdin's method, and our own script averages over energy, so counts and shares are approximate.", "A shell's centre is the mean energy of the middle 80% of its filled states, over all its element's atoms, and its marks are the means around their 10% and 90% points. Its count includes its share of the bonds, so a formally empty shell has one too.", "Energies are from the Fermi level, and states are counted down to −12 eV, or −17 for Sc 3d. A shell may have gaps between its marks, so its centre is a mean and needn't be a level. Weight in a distant band can pull a mark far out, and the centre too.", "Densities of states are of both spins, and are converged to about 5%, except beside narrow peaks and in dips. Those at the Fermi level are averaged over about 0.1 eV, so beside a steep edge they take in its tail.", "The rest of the states lies in shells that aren't named, such as most elements' outer s, or in no orbital, as between the atoms. Most metals' empty p shells aren't projected on, so their neighbours' counts and shares take in part of that weight.", "The d shell of Sc is wide enough to take in part of the neighbours' states, so its weight in the filled states and at the Fermi level can be too high."], "caution": "The crystal's structure or ground state is in some doubt; see the notes after the results.", "structure": {"cell": {"a": 8.732, "b": 9.027, "c": 9.185}, "sites": [["Sc", "8l", 0, 0.3313, 0.2836], ["Sc", "8m", 0.1754, 0, 0.2627], ["Sc", "8n", 0.1878, 0.2576, 0], ["Rh", "2a", 0, 0, 0], ["Rh", "2d", 0.5, 0, 0.5], ["Pd", "4e", 0.3432, 0, 0], ["Pd", "4h", 0, 0.1418, 0.5]], "relaxed_in": "r²SCAN", "starting_structure": "a calculated one from the Alexandria database"}, "values": {"filled_shells": {"Sc 3d": {"electrons_per_atom": 1.8, "centre_eV": -1.55, "lower_mark_eV": -4.0, "upper_mark_eV": -0.2}, "Rh 4d": {"electrons_per_atom": 8.4, "centre_eV": -2.66, "lower_mark_eV": -3.4, "upper_mark_eV": -2.0}, "Pd 4d": {"electrons_per_atom": 9.3, "centre_eV": -3.99, "lower_mark_eV": -4.8, "upper_mark_eV": -2.8}}, "states_at_the_fermi_level_per_eV_per_atom": 0.8, "mean_states_per_eV_per_atom_in_ranges_from_the_fermi_level": {"−1.5 to 0 eV": 0.67, "−0.3 to 0 eV": 0.79, "0 to 0.3 eV": 0.95, "0 to 1.5 eV": 1.24}, "shares_at_the_fermi_level_percent": {"Sc 3d": 73, "Pd 4d": 3, "Rh 4d": 2, "the rest": 22}, "states_at_the_fermi_level_per_eV_per_atom_of_its_element": {"Sc 3d": 0.87, "Rh 4d": 0.17, "Pd 4d": 0.1}}, "ground_state": {"method": "r²SCAN", "program": "our DFT code", "energy_above_hull_meV_per_atom": 65, "magnetic_order": "ferromagnetic", "kind_of_order_is_decided_in_this_method": false}, "notes_on_the_results": {"notes": ["Within 1.5 eV of the Fermi level the density of states, per eV and atom and averaged over about 0.1 eV, is highest (1.88) at the upper end of that range. Within 1.5 eV of the Fermi level it is lowest (0.41) at −1.45 eV.", "The remaining notes are on the crystal's structure and ground state.", "The magnetic order is undecided, since the lowest states are too close to rank with confidence. DFT often gives a metal weak moments that the real one lacks, so this one's may not be real."]}, "run_times": {"this_property": ["Our DFT code, r²SCAN single point with density of states (18 atoms, 6×6×6 k-mesh, 11×11×11 k-mesh for the density of states, spin-polarised): 3.0 min on 16 vCPUs (Intel Xeon)."]}}